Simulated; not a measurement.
{"formula": "Na2PaCl6", "space_group": "P4_2/mnm", "property": "effective masses", "method": {"name": "r²SCAN+rVV10 without spin–orbit coupling or phonons, as the bare bands' conductivity masses, averaged over each edge's carriers at 300 K", "program": "The DFT code and BoltzTraP2 26.3.1"}, "notes": ["A carrier's mass is the harmonic mean over directions.", "The distance to the next band is the least at one k-point, among the states within 0.1 eV of the edge.", "A density-of-states mass is that of one band with both spins which would hold as many carriers.", "Spin–orbit coupling splits a degenerate valence top, and can make the holes' density-of-states mass lighter.", "The moments are held in their order, which a real crystal may have lost at 300 K. Another order, even of nearly the same energy, can halve or double a heavy mass.", "Values are capped at 50 mₑ. A heavier mass is only rough, and the interpolation's noise can make it far too light.", "In reality an actinide's 5f bands are much changed by spin–orbit coupling and by correlation, which are left out, so the figures for any edge that is made of them are only a rough guide.", "The remaining notes are on the crystal's structure and ground state.", "Few compounds of Pa have been made, so a missing competing phase is likelier than usual.", "A partly filled 5f shell has several states in r²SCAN, and a calculation can end in one that is up to 0.1 eV per atom above the lowest, with another gap and another ranking of the magnetic orders.", "r²SCAN puts the filled 5f levels of protactinium too high and the empty ones too low, so the real gap may be much wider than r²SCAN's, as it was by 1.5 to 2 eV in our tests of three dioxides.", "With spin–orbit coupling a gap in r²SCAN+rVV10 is usually too narrow, so it needn't be nearer the real one than the gap without.", "r²SCAN+rVV10 can choose the wrong magnetic order, or give one to a crystal that really has none."], "caution": "Some of these results are doubtful; see the notes after them.", "values": {"electron_mass_mₑ": 29, "electron_masses_by_direction_mₑ": {"in the ab plane": 21, "along c": "over 50"}, "electron_density_of_states_mass_mₑ": 21, "effective_density_of_conduction_states_at_300_K_per_cm3": 2.4e+21, "conduction_bottom_at": "A", "distance_to_the_next_conduction_band_of_its_spin_eV": 0.0, "distance_to_the_conduction_bottom_of_the_other_spin_eV": 0.32, "hole_mass_mₑ": "over 50", "hole_masses_by_direction_mₑ": {"in the ab plane": "over 50", "along c": "over 50"}, "hole_density_of_states_mass_mₑ": 24, "effective_density_of_valence_states_at_300_K_per_cm3": 3e+21, "valence_top_at": "Γ", "distance_to_the_next_valence_band_of_its_spin_eV": 0.0, "distance_to_the_valence_top_of_the_other_spin_eV": 2.84}, "structure": {"cell": {"a": 6.412, "c": 12.277}, "sites": [["Na", "4e", 0, 0, 0.334], ["Pa", "2a", 0, 0, 0], ["Cl", "4f", 0.2926, 0.2926, 0], ["Cl", "8j", 0.3029, 0.3029, 0.3402]], "relaxed_in": "r²SCAN+rVV10", "starting_structure": "a calculated one from the Open Quantum Materials Database"}, "ground_state": {"method": "r²SCAN+rVV10", "program": "dft", "energy_above_hull_meV_per_atom": 0, "magnetic_order": "ferromagnetic", "kind_of_order_is_decided_in_this_method": false}, "notes_on_the_results": {"notes": ["Electrons, whose edge lies at A: 20.9 mₑ in the ab plane and 140 along c, with a harmonic mean of 29.2. Their density-of-states mass, that of one band with both spins which would hold as many carriers as all their valleys do, is 21.1 mₑ. Two bands of one spin meet at the edge, to within 5 meV. The other spin's edge lies about 0.32 eV higher.", "Holes, whose edge lies at Γ: 490 mₑ in the ab plane and over 88000 along c, with a harmonic mean of 730. Their density-of-states mass, that of one band with both spins which would hold as many carriers as all their valleys do, is 24.4 mₑ. Two bands of one spin meet at the edge, to within 5 meV. The other spin's edge lies about 2.84 eV lower.", "The gap of these bands, 1.32 eV, is well under HSE06's, 3.46, so their edges may be other states than the real ones, or have other shapes.", "A check of the slopes at some points suggests that the interpolation makes the electrons about 11% too heavy.", "The remaining notes are on the crystal's structure and ground state.", "The ground state's moments on protactinium are the spins alone, without the orbital moments that spin–orbit coupling brings. The real moments on protactinium, and their order, may be quite different, or they may vanish.", "The magnetic order is undecided, since the lowest states are too close to rank with confidence."], "on_the_method": {"known_error": "We have no test on magnets or on bands as narrow as its electrons' and holes', whose masses depend strongly on the functional, and whose real carriers often hop as small polarons."}}, "run_times": {"this_property": ["r²SCAN+rVV10 single point with band energies, 5 runs (18 atoms, 96 k-points, spin-polarised): from 21 s (bands at 18 k-points) to 82 s (bands at 320 k-points) on 16 vCPUs (Intel Xeon), summing to 3.9 min.", "BoltzTraP2, band interpolation and Boltzmann transport (18 atoms, 20 bands, 204 irreducible k-points): 9 s on 4 vCPUs (AMD EPYC).", "Together these used 62 vCPU-minutes."]}}